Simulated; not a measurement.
{"material": "amorphous Si oxynitride with 66% N", "nominal_atomic_percent": {"N": 39.64, "O": 20.42, "Si": 39.94}, "how_its_cells_were_made": "The learned potential PET-MAD-S 1.6 cooled 6 melts of about 99 atoms (starting temperature 3800 to 4400 K) at 83 to 98 K/ps, with its pressure corrected to DFT's, to 45% of their starting temperature, and then to 300 K in a few ps. VASP, in r²SCAN+rVV10 without spin, then relaxed each glass's atoms and volume at 0 K. Springs kept the hot anions from pairing. So fast a quench leaves more disorder than a real glass has, and the composition may really crystallise or unmix.", "cell": "Number 1 of 6. One cell's values scatter about the glass's.", "atoms_in_the_cell": {"N": 40, "O": 20, "Si": 40}, "structure": {"method": "A learned potential's quench, last relaxed in r²SCAN+rVV10 by our DFT code.", "cubic_cell_side_angstrom": 10.462, "positions_angstrom": {"N": [[4.99, 4.65, 1.48], [1.84, 6.25, 5.29], [6.71, 0.54, 5.64], [6.96, 9.9, 8.22], [0.01, 8.43, 5.25], [8.09, 8.56, 9.85], [9.33, 5.94, 0.52], [7.01, 7.99, 4.2], [9.66, 3.67, 9.27], [6.39, 0.59, 0.25], [4.58, 6.62, 3.77], [0.45, 7.64, 7.76], [8.81, 3.38, 4.54], [5.44, 4.61, 7.65], [2.05, 2.93, 9.31], [9.62, 5.85, 5.97], [8.05, 5.44, 3.38], [2.65, 1.9, 6.89], [1.28, 5.54, 10.11], [1.3, 5.1, 7.71], [2.49, 8.56, 3.9], [6.21, 0.15, 3.21], [7.25, 2.32, 7.99], [8.68, 0.59, 1.69], [6.88, 5.06, 5.79], [5.06, 2.57, 5.27], [3.34, 0.96, 9.94], [0.4, 9.74, 2.87], [0.6, 1.41, 0.51], [8.7, 8.14, 2.05], [0.35, 0.93, 5.36], [7.07, 4.41, 9.98], [2.47, 7.88, 9.13], [2.47, 8.98, 6.37], [8.84, 3.32, 1.44], [9.01, 0.8, 9.36], [6.88, 6.71, 1.26], [1.01, 10.44, 8.31], [6.83, 2.47, 2.93], [2.88, 5.14, 2.97]], "O": [[0.14, 2.16, 3.08], [8.69, 10.1, 4.25], [4.94, 0.74, 8.1], [4.76, 2.88, 9.19], [8.36, 8.18, 6.88], [4.68, 9.09, 10.03], [0.74, 4.45, 2.03], [5.35, 7.11, 6.36], [3.81, 6.99, 0.99], [2.5, 2.89, 4.1], [4.9, 9.09, 5.03], [10.19, 2.16, 7.41], [1.01, 7.19, 1.93], [2.56, 9.19, 1.17], [6.89, 6.81, 8.36], [10.36, 9.37, 0.31], [0.69, 3.68, 5.43], [2.7, 2.68, 1.6], [3.94, 4.76, 5.6], [3.42, 0.63, 4.62]], "Si": [[0.92, 4.14, 9.08], [1.69, 8.89, 7.91], [3.38, 8.26, 0.09], [6.97, 0.99, 1.91], [5.47, 7.58, 4.8], [6.21, 5.29, 0.69], [1.65, 8.65, 2.41], [0.09, 0.22, 9.81], [6.47, 0.8, 7.32], [8.34, 7.36, 0.57], [2.12, 3.7, 2.69], [9.84, 1.91, 1.63], [7.53, 8.32, 8.26], [0.53, 5.83, 1.15], [7.62, 7.05, 2.87], [4.87, 0.24, 9.81], [3.37, 9.55, 5.0], [8.41, 5.01, 5.04], [6.24, 6.0, 7.12], [4.16, 5.91, 2.17], [3.28, 5.71, 4.49], [5.39, 4.11, 5.96], [6.15, 1.57, 4.31], [8.75, 4.36, 0.06], [6.17, 3.53, 8.74], [3.33, 2.12, 5.26], [10.29, 2.51, 4.67], [1.0, 1.19, 7.0], [10.28, 9.96, 4.49], [1.63, 7.91, 5.23], [7.66, 10.29, 9.76], [3.41, 2.11, 8.56], [1.41, 6.54, 8.72], [8.06, 3.69, 2.96], [8.96, 2.27, 8.47], [9.76, 7.51, 6.49], [9.57, 9.57, 1.79], [2.19, 1.96, 0.26], [7.12, 9.75, 4.41], [0.76, 5.15, 6.1]]}}, "density": {"method": "The volume that VASP's r²SCAN+rVV10 gave after the learned potential's quench.", "known_error": "It was 4% from the measured density (root mean square) in 45 oxide glasses and dense films.", "g_per_cm3": 2.91}, "thermal_conductivity": {"method": "Calculated by the harmonic theory of Allen and Feldman, in r²SCAN+rVV10 without spin, by our plane-wave PAW DFT code. That relaxed the cell's atoms again at its volume, to 0.003 eV/Å, and found its force constants by perturbation theory, at 500 eV and Γ. They were interpolated to 4×4×4 wavevectors, with the long-ranged forces of the Born charges. A mode's diffusivity sums its couplings to the others by the heat flux, and we gave that sum's delta function a Gaussian's standard deviation of 1.8 meV, which is four spacings of the lower half of the modes. The modes have Bose–Einstein statistics, and the structure is frozen at every temperature. Anharmonicity, the long free paths of sound waves, any electrons' heat and a film's interfaces are left out.", "known_error": "It usually reads low, and it failed its check on films. For about 55 bulk oxide glasses at room temperature, it gave a median 0.8 of the measured value, and 0.65 to 1.1 for eight in ten. About a quarter of those were measured as diffusivities, which we multiplied by our own heat capacities. For 19 oxide and nitride films the median was 0.8 too, but that range was 0.5 to 1.6, and it predicted the changes between one laboratory's films no better than assuming none. In–Zn and In–Ga–Zn oxides read 0.45 to 0.75, and no oxide of Hf or Zr could be checked. Other temperatures are nearly unchecked, and the cold values can be much lower still, as Si₃N₄'s was at 100 K.", "cautions": ["Some of these results are doubtful; see the notes after them."], "at_300_k_w_per_m_k": 1.33, "along_x_y_and_z_at_300_k_w_per_m_k": [1.17, 1.45, 1.39], "by_temperature_w_per_m_k": {"100 K": 0.479, "150 K": 0.783, "200 K": 1.02, "250 K": 1.2, "300 K": 1.33, "400 K": 1.52, "500 K": 1.63, "600 K": 1.7}, "notes_on_the_results": {"cautions": ["In this cell, halving or doubling the Gaussian changes the value at 100 K by 13%."]}}, "dielectric_response": {"method": "Perturbation theory in r²SCAN+rVV10 by our DFT code, on a shifted 2×2×2 mesh, with the ions' part from the harmonic modes at Γ. One soft mode can dominate that part in a cell.", "known_error": "These weren't themselves checked against measurements. In 356 oxide cells both constants were a median 2% above those of a method in VASP, whose static constant erred by about 25% against measured oxides. That one was 1.6 to 1.8 times too high for five of nine films with much La or Zr, and only 0.4 to 0.6 of the four highest measured constants, those of Nb₂O₅, SrTa₂O₆, LaLuO₃ and a bismuth borate.", "electronic_dielectric_constant": 3.51, "static_dielectric_constant": 7.11, "mean_born_charges_e": {"N": -2.29, "O": -2.0, "Si": 3.29}}, "run_times": ["r²SCAN+rVV10 relaxation, perturbation theory with a field and Allen–Feldman sums in our DFT code (100 atoms): 342 s on 16 vCPUs (AMD EPYC)."]}